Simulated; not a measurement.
{"formula": "CaPd7Bi2", "space_group": "I4/mmm", "property": "orbital make-up of the electronic states", "method": {"name": "r²SCAN, with Löwdin's projections of the states", "program": "our DFT code", "known_error": "In our tests on 61 crystals, our DFT code and VASP agreed within 0.05 eV on a centre and 1 point on a share nine times in ten, but another choice of orbitals often changes a share by 10 to 60% of itself, and typically moves a centre by 0.1 eV, or by 0.3 for an early metal's d and 0.7 for a metal's p."}, "notes": ["Our DFT code projects the states on free atoms' orbitals, made orthogonal by Löwdin's method, and our own script averages over energy, so counts and shares are approximate.", "A shell's centre is the mean energy of the middle 80% of its filled states, over all its element's atoms, and its marks are the means around their 10% and 90% points. Its count includes its share of the bonds, so a formally empty shell has one too.", "Energies are from the Fermi level, and states are counted down to −12 eV, or −17 for Bi 6s and Bi 6p. A shell may have gaps between its marks, so its centre is a mean and needn't be a level. Weight in a distant band can pull a mark far out, and the centre too.", "Densities of states are of both spins, and are converged to about 5%, except beside narrow peaks and in dips. Those at the Fermi level are averaged over about 0.1 eV, so beside a steep edge they take in its tail.", "The rest of the states lies in shells that aren't named, such as most elements' outer s, or in no orbital, as between the atoms. Most metals' empty p shells aren't projected on, so their neighbours' counts and shares take in part of that weight.", "The empty d shell of Ca is projected on for the shares, and not for the counts.", "The d shell of Ca is wide enough to take in part of the neighbours' states, so its weight at the Fermi level can be too high.", "These states are calculated without spin–orbit coupling, which would split Bi 6p."], "structure": {"cell": {"a": 4.044, "c": 23.543}, "sites": [["Ca", "2a", 0, 0, 0], ["Pd", "2b", 0, 0, 0.5], ["Pd", "4d", 0, 0.5, 0.25], ["Pd", "8g", 0, 0.5, 0.0891], ["Bi", "4e", 0, 0, 0.3321]], "relaxed_in": "r²SCAN", "starting_structure": "a calculated one from the Alexandria database"}, "values": {"filled_shells": {"Pd 4d": {"electrons_per_atom": 9.4, "centre_eV": -2.69, "lower_mark_eV": -4.2, "upper_mark_eV": -1.3}, "Bi 6s": {"electrons_per_atom": 1.7, "centre_eV": -11.49, "lower_mark_eV": -12.2, "upper_mark_eV": -4.9}, "Bi 6p": {"electrons_per_atom": 3.1, "centre_eV": -3.75, "lower_mark_eV": -5.3, "upper_mark_eV": -0.8}}, "states_at_the_fermi_level_per_eV_per_atom": 0.23, "mean_states_per_eV_per_atom_in_ranges_from_the_fermi_level": {"−1.5 to 0 eV": 0.69, "−0.3 to 0 eV": 0.26, "0 to 0.3 eV": 0.32, "0 to 1.5 eV": 0.35}, "shares_at_the_fermi_level_percent": {"Pd 4d": 36, "Bi 6p": 27, "Ca 3d": 6, "Bi 6s": 4, "the rest": 27}, "states_at_the_fermi_level_per_eV_per_atom_of_its_element": {"Ca 3d": 0.14, "Pd 4d": 0.12, "Bi 6s": 0.051, "Bi 6p": 0.31}}, "ground_state": {"method": "r²SCAN", "program": "our DFT code", "energy_above_hull_meV_per_atom": 64, "magnetic_order": "none"}, "notes_on_the_results": {"notes": ["Within 1.5 eV of the Fermi level the density of states, per eV and atom and averaged over about 0.1 eV, is highest (1.74) at the lower end of that range. Within 1.5 eV of the Fermi level it is lowest (0.22) at −0.05 eV."]}, "run_times": {"this_property": ["Our DFT code, r²SCAN single point with density of states, 2 runs (10 atoms, 9×9×9 k-mesh, 17×17×17 k-mesh for the density of states): 33 to 49 s each on 16 vCPUs.", "Of these, the runs added for the analysis of the shells (methods run: r²SCAN) used 13 vCPU-minutes.", "Of these, the runs added for the analysis of the Fermi level (methods run: r²SCAN) used 8.8 vCPU-minutes.", "A calculation may also rest on runs that weren't added for it."]}}